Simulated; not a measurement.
{"series": "A free film of monoclinic (P2₁/c) HfO2 with (001) faces, 6 layers of cations thick, at its crystal's own lattice, with n × (H2O taken up) on each face of the cell", "what_changes": "the number n", "about": "These values are gathered from the members' own records, and the series may have further members that aren't given here. A pair of members is compared in the methods that have both. The methods disagree on it if two put it in opposite orders, each by more than any stated margin, and it's otherwise too close to tell if one is within that margin. Signs are counted likewise. A percentage is null where the mean size is within the margin. Agreement between methods doesn't show that they're right.", "quantities": [{"quantity": "the mean surface energy of its two faces, against free H2O at 0 K, in J/m²", "methods_and_checks": ["Single points, in VASP unless another code is named, on r²SCAN+rVV10 structures that the learned potential PET-MAD searched, at 0 K with static nuclei. One-shot HSE06 is HSE06's energy and levels on r²SCAN+rVV10's orbitals, without self-consistency. r²SCAN+rVV10's adsorption energies of water, with no vibrations, against 10 heats measured on oxides' powders: 39% off on average (our mark is 25%), and 10 are too large in size; the changes between them are 59% off (mark 50%), and 26 of 33 go the right way. This missed our marks. r²SCAN+rVV10's adsorption energies of water and ammonia, with no vibrations, against 6 from thermal desorption off single faces of TiO2 and MgO: 24% off on average (our mark is 25%), and 5 are too large in size; the changes between them are 40% off (mark 50%), and 6 of 6 go the right way. This met our marks. r²SCAN+rVV10's surface energies with water, against 7 measured on powders: 62% off on average (our mark is 25%), and 0 are too large in size; the changes between them are 92% off (mark 50%), and 13 of 17 go the right way. This missed our marks. A search with twice the effort, from another seed, found a lower form, by over 0.02 J/m², in 3 of 34 films with an ending or moved ions that keep their phase. The largest gain was 0.09 J/m², or 8% of their mean surface energy. The records give the forms so found, but a film with no such start may have missed as much."], "members": [{"member": "n = 1", "r²SCAN+rVV10": 0.626, "r²SCAN": 0.476, "PBEsol": 0.425, "LDA": 0.391, "one-shot HSE06": 0.463, "HSE06": 0.458}, {"member": "n = 2", "r²SCAN+rVV10": -0.036, "r²SCAN": -0.083, "PBEsol": -0.141, "LDA": -0.407, "one-shot HSE06": 0.038, "HSE06": 0.032}, {"member": "n = 3", "note": "Some of its molecules are on no cation, and its levels depend on how those are turned, so they aren't compared.", "r²SCAN+rVV10": -0.5, "r²SCAN": -0.483, "PBEsol": -0.591, "LDA": -1.062, "one-shot HSE06": -0.288, "HSE06": -0.297}, {"member": "n = 4", "note": "Some of its molecules are on no cation, and its levels depend on how those are turned, so they aren't compared.", "r²SCAN+rVV10": -1.041, "r²SCAN": -0.946, "PBEsol": -1.082, "LDA": -1.768, "one-shot HSE06": -0.663, "HSE06": -0.676}], "agreement": {"margin": 0.02, "all methods": {"on_each_member's_sign": {"agree": 3, "disagree": 1}, "on_each_pair's_order": {"agree": 6, "disagree": 0}}, "r²SCAN against r²SCAN+rVV10": {"on_each_member's_sign": {"agree": 4, "disagree": 0}, "on_each_pair's_order": {"agree": 6, "disagree": 0}, "mean_difference": -0.0213, "mean_absolute_difference_as_percent_of_the_mean_size": 14.0, "mean_absolute_difference_in_changes_between_members_as_percent_of_their_mean_size": 14.6}, "PBEsol against r²SCAN+rVV10": {"on_each_member's_sign": {"agree": 4, "disagree": 0}, "on_each_pair's_order": {"agree": 6, "disagree": 0}, "mean_difference": -0.11, "mean_absolute_difference_as_percent_of_the_mean_size": 19.9, "mean_absolute_difference_in_changes_between_members_as_percent_of_their_mean_size": 9.0}, "LDA against r²SCAN+rVV10": {"on_each_member's_sign": {"agree": 4, "disagree": 0}, "on_each_pair's_order": {"agree": 6, "disagree": 0}, "mean_difference": -0.474, "mean_absolute_difference_as_percent_of_the_mean_size": 86.0, "mean_absolute_difference_in_changes_between_members_as_percent_of_their_mean_size": 30.5}, "one-shot HSE06 against r²SCAN+rVV10": {"on_each_member's_sign": {"agree": 3, "disagree": 1}, "on_each_pair's_order": {"agree": 6, "disagree": 0}, "mean_difference": 0.125, "mean_absolute_difference_as_percent_of_the_mean_size": 37.5, "mean_absolute_difference_in_changes_between_members_as_percent_of_their_mean_size": 32.2}, "HSE06 against r²SCAN+rVV10": {"on_each_member's_sign": {"agree": 3, "disagree": 1}, "on_each_pair's_order": {"agree": 6, "disagree": 0}, "mean_difference": 0.117, "mean_absolute_difference_as_percent_of_the_mean_size": 36.5, "mean_absolute_difference_in_changes_between_members_as_percent_of_their_mean_size": 31.7}}}, {"quantity": "the film's energy over the compound's usual crystal, against free H2O at 0 K, in meV per cation", "methods_and_checks": ["Single points, in VASP unless another code is named, on r²SCAN+rVV10 structures that the learned potential PET-MAD searched, at 0 K with static nuclei. One-shot HSE06 is HSE06's energy and levels on r²SCAN+rVV10's orbitals, without self-consistency. r²SCAN+rVV10's adsorption energies of water, with no vibrations, against 10 heats measured on oxides' powders: 39% off on average (our mark is 25%), and 10 are too large in size; the changes between them are 59% off (mark 50%), and 26 of 33 go the right way. This missed our marks. r²SCAN+rVV10's adsorption energies of water and ammonia, with no vibrations, against 6 from thermal desorption off single faces of TiO2 and MgO: 24% off on average (our mark is 25%), and 5 are too large in size; the changes between them are 40% off (mark 50%), and 6 of 6 go the right way. This met our marks. r²SCAN+rVV10's surface energies with water, against 7 measured on powders: 62% off on average (our mark is 25%), and 0 are too large in size; the changes between them are 92% off (mark 50%), and 13 of 17 go the right way. This missed our marks. A search with twice the effort, from another seed, found a lower form, by over 0.02 J/m², in 3 of 34 films with an ending or moved ions that keep their phase. The largest gain was 0.09 J/m², or 8% of their mean surface energy. The records give the forms so found, but a film with no such start may have missed as much."], "members": [{"member": "n = 1", "r²SCAN+rVV10": 171.7, "r²SCAN": 130.6, "PBEsol": 116.6, "LDA": 107.1, "one-shot HSE06": 126.9, "HSE06": 125.7}, {"member": "n = 2", "r²SCAN+rVV10": -9.8, "r²SCAN": -22.9, "PBEsol": -38.8, "LDA": -111.5, "one-shot HSE06": 10.3, "HSE06": 8.8}, {"member": "n = 3", "note": "Some of its molecules are on no cation, and its levels depend on how those are turned, so they aren't compared.", "r²SCAN+rVV10": -137.2, "r²SCAN": -132.4, "PBEsol": -162.0, "LDA": -291.3, "one-shot HSE06": -79.0, "HSE06": -81.4}, {"member": "n = 4", "note": "Some of its molecules are on no cation, and its levels depend on how those are turned, so they aren't compared.", "r²SCAN+rVV10": -285.4, "r²SCAN": -259.5, "PBEsol": -296.8, "LDA": -484.8, "one-shot HSE06": -181.8, "HSE06": -185.4}], "agreement": {"margin": 3.0, "all methods": {"on_each_member's_sign": {"agree": 3, "disagree": 1}, "on_each_pair's_order": {"agree": 6, "disagree": 0}}, "r²SCAN against r²SCAN+rVV10": {"on_each_member's_sign": {"agree": 4, "disagree": 0}, "on_each_pair's_order": {"agree": 6, "disagree": 0}, "mean_difference": -5.88, "mean_absolute_difference_as_percent_of_the_mean_size": 14.1, "mean_absolute_difference_in_changes_between_members_as_percent_of_their_mean_size": 14.6}, "PBEsol against r²SCAN+rVV10": {"on_each_member's_sign": {"agree": 4, "disagree": 0}, "on_each_pair's_order": {"agree": 6, "disagree": 0}, "mean_difference": -30.1, "mean_absolute_difference_as_percent_of_the_mean_size": 19.9, "mean_absolute_difference_in_changes_between_members_as_percent_of_their_mean_size": 9.0}, "LDA against r²SCAN+rVV10": {"on_each_member's_sign": {"agree": 4, "disagree": 0}, "on_each_pair's_order": {"agree": 6, "disagree": 0}, "mean_difference": -130.0, "mean_absolute_difference_as_percent_of_the_mean_size": 86.0, "mean_absolute_difference_in_changes_between_members_as_percent_of_their_mean_size": 30.5}, "one-shot HSE06 against r²SCAN+rVV10": {"on_each_member's_sign": {"agree": 3, "disagree": 1}, "on_each_pair's_order": {"agree": 6, "disagree": 0}, "mean_difference": 34.3, "mean_absolute_difference_as_percent_of_the_mean_size": 37.5, "mean_absolute_difference_in_changes_between_members_as_percent_of_their_mean_size": 32.2}, "HSE06 against r²SCAN+rVV10": {"on_each_member's_sign": {"agree": 3, "disagree": 1}, "on_each_pair's_order": {"agree": 6, "disagree": 0}, "mean_difference": 32.1, "mean_absolute_difference_as_percent_of_the_mean_size": 36.5, "mean_absolute_difference_in_changes_between_members_as_percent_of_their_mean_size": 31.7}}}, {"quantity": "the film's gap, in eV", "methods_and_checks": ["Single points, in VASP unless another code is named, on r²SCAN+rVV10 structures that the learned potential PET-MAD searched, at 0 K with static nuclei. One-shot HSE06 is HSE06's energy and levels on r²SCAN+rVV10's orbitals, without self-consistency. The crystals' ionisation energies in HSE06, one-shot or self-consistent, against 9 from photoemission on oxides and GaN: 7% off on average (our mark is 10%), and 3 are too large in size; the changes between them are 71% off (mark 50%), and 24 of 27 go the right way. This missed our marks. A search with twice the effort, from another seed, found a lower form, by over 0.02 J/m², in 3 of 34 films with an ending or moved ions that keep their phase. The largest gain was 0.09 J/m², or 8% of their mean surface energy. The records give the forms so found, but a film with no such start may have missed as much. With hydrogen on the faces, the levels depend on which of several nearly tied arrangements is lowest. In 33 of our first 94 watered films with several forms, those within 0.1 eV of each other differed by over 0.5 eV in the vacuum's step, and by up to 1.9 eV, or 30% of an ionisation energy. One-shot gaps are wider than self-consistent ones by 10% in TiO2, 32% in CeO2, and within 5% of them in our other compounds that had both."], "members": [{"member": "n = 1", "r²SCAN+rVV10": 4.66, "one-shot HSE06": 5.9, "HSE06": 5.79}, {"member": "n = 2", "r²SCAN+rVV10": 4.65, "one-shot HSE06": 5.86, "HSE06": 5.77}, {"member": "n = 3", "note": "Some of its molecules are on no cation, and its levels depend on how those are turned, so they aren't compared."}, {"member": "n = 4", "note": "Some of its molecules are on no cation, and its levels depend on how those are turned, so they aren't compared."}], "agreement": {"margin": 0.05, "all methods": {"on_each_member's_sign": {"agree": 2, "disagree": 0}, "on_each_pair's_order": {"agree": 0, "disagree": 0, "too_close_to_tell": 1}}, "one-shot HSE06 against r²SCAN+rVV10": {"on_each_member's_sign": {"agree": 2, "disagree": 0}, "on_each_pair's_order": {"agree": 0, "disagree": 0, "too_close_to_tell": 1}, "mean_difference": 1.23, "mean_absolute_difference_as_percent_of_the_mean_size": 26.3, "mean_absolute_difference_in_changes_between_members_as_percent_of_their_mean_size": null}, "HSE06 against r²SCAN+rVV10": {"on_each_member's_sign": {"agree": 2, "disagree": 0}, "on_each_pair's_order": {"agree": 0, "disagree": 0, "too_close_to_tell": 1}, "mean_difference": 1.12, "mean_absolute_difference_as_percent_of_the_mean_size": 24.2, "mean_absolute_difference_in_changes_between_members_as_percent_of_their_mean_size": null}}}, {"quantity": "the crystal's ionisation energy through the film's faces, as their mean, in eV", "methods_and_checks": ["Single points, in VASP unless another code is named, on r²SCAN+rVV10 structures that the learned potential PET-MAD searched, at 0 K with static nuclei. One-shot HSE06 is HSE06's energy and levels on r²SCAN+rVV10's orbitals, without self-consistency. The crystals' ionisation energies in HSE06, one-shot or self-consistent, against 9 from photoemission on oxides and GaN: 7% off on average (our mark is 10%), and 3 are too large in size; the changes between them are 71% off (mark 50%), and 24 of 27 go the right way. This missed our marks. A search with twice the effort, from another seed, found a lower form, by over 0.02 J/m², in 3 of 34 films with an ending or moved ions that keep their phase. The largest gain was 0.09 J/m², or 8% of their mean surface energy. The records give the forms so found, but a film with no such start may have missed as much. With hydrogen on the faces, the levels depend on which of several nearly tied arrangements is lowest. In 33 of our first 94 watered films with several forms, those within 0.1 eV of each other differed by over 0.5 eV in the vacuum's step, and by up to 1.9 eV, or 30% of an ionisation energy. One-shot gaps are wider than self-consistent ones by 10% in TiO2, 32% in CeO2, and within 5% of them in our other compounds that had both."], "members": [{"member": "n = 1", "r²SCAN+rVV10": 7.11, "one-shot HSE06": 7.85, "HSE06": 7.84}, {"member": "n = 2", "r²SCAN+rVV10": 6.28, "one-shot HSE06": 7.02, "HSE06": 6.99}, {"member": "n = 3", "note": "Some of its molecules are on no cation, and its levels depend on how those are turned, so they aren't compared."}, {"member": "n = 4", "note": "Some of its molecules are on no cation, and its levels depend on how those are turned, so they aren't compared."}], "agreement": {"margin": 0.05, "all methods": {"on_each_member's_sign": {"agree": 2, "disagree": 0}, "on_each_pair's_order": {"agree": 1, "disagree": 0}}, "one-shot HSE06 against r²SCAN+rVV10": {"on_each_member's_sign": {"agree": 2, "disagree": 0}, "on_each_pair's_order": {"agree": 1, "disagree": 0}, "mean_difference": 0.74, "mean_absolute_difference_as_percent_of_the_mean_size": 11.1, "mean_absolute_difference_in_changes_between_members_as_percent_of_their_mean_size": 0.0}, "HSE06 against r²SCAN+rVV10": {"on_each_member's_sign": {"agree": 2, "disagree": 0}, "on_each_pair's_order": {"agree": 1, "disagree": 0}, "mean_difference": 0.72, "mean_absolute_difference_as_percent_of_the_mean_size": 10.8, "mean_absolute_difference_in_changes_between_members_as_percent_of_their_mean_size": 2.4}}}, {"quantity": "the energy of the change from the bare film, against free H2O at 0 K, in eV for each (H2O taken up)", "methods_and_checks": ["Single points, in VASP unless another code is named, on r²SCAN+rVV10 structures that the learned potential PET-MAD searched, at 0 K with static nuclei. One-shot HSE06 is HSE06's energy and levels on r²SCAN+rVV10's orbitals, without self-consistency. r²SCAN+rVV10's adsorption energies of water, with no vibrations, against 10 heats measured on oxides' powders: 39% off on average (our mark is 25%), and 10 are too large in size; the changes between them are 59% off (mark 50%), and 26 of 33 go the right way. This missed our marks. r²SCAN+rVV10's adsorption energies of water and ammonia, with no vibrations, against 6 from thermal desorption off single faces of TiO2 and MgO: 24% off on average (our mark is 25%), and 5 are too large in size; the changes between them are 40% off (mark 50%), and 6 of 6 go the right way. This met our marks. r²SCAN+rVV10's surface energies with water, against 7 measured on powders: 62% off on average (our mark is 25%), and 0 are too large in size; the changes between them are 92% off (mark 50%), and 13 of 17 go the right way. This missed our marks. A search with twice the effort, from another seed, found a lower form, by over 0.02 J/m², in 3 of 34 films with an ending or moved ions that keep their phase. The largest gain was 0.09 J/m², or 8% of their mean surface energy. The records give the forms so found, but a film with no such start may have missed as much."], "members": [{"member": "n = 1", "r²SCAN+rVV10": -2.316, "r²SCAN": -2.125, "PBEsol": -2.097, "LDA": -2.629, "one-shot HSE06": -1.899, "HSE06": -1.898}, {"member": "n = 2", "r²SCAN+rVV10": -1.702, "r²SCAN": -1.523, "PBEsol": -1.514, "LDA": -1.97, "one-shot HSE06": -1.299, "HSE06": -1.3}, {"member": "n = 3", "note": "Some of its molecules are on no cation, and its levels depend on how those are turned, so they aren't compared.", "r²SCAN+rVV10": -1.39, "r²SCAN": -1.234, "PBEsol": -1.256, "LDA": -1.673, "one-shot HSE06": -1.045, "HSE06": -1.047}, {"member": "n = 4", "note": "Some of its molecules are on no cation, and its levels depend on how those are turned, so they aren't compared.", "r²SCAN+rVV10": -1.265, "r²SCAN": -1.116, "PBEsol": -1.144, "LDA": -1.545, "one-shot HSE06": -0.938, "HSE06": -0.941}], "agreement": {"margin": 0.03, "all methods": {"on_each_member's_sign": {"agree": 4, "disagree": 0}, "on_each_pair's_order": {"agree": 6, "disagree": 0}}, "r²SCAN against r²SCAN+rVV10": {"on_each_member's_sign": {"agree": 4, "disagree": 0}, "on_each_pair's_order": {"agree": 6, "disagree": 0}, "mean_difference": 0.169, "mean_absolute_difference_as_percent_of_the_mean_size": 10.1, "mean_absolute_difference_in_changes_between_members_as_percent_of_their_mean_size": 4.3}, "PBEsol against r²SCAN+rVV10": {"on_each_member's_sign": {"agree": 4, "disagree": 0}, "on_each_pair's_order": {"agree": 6, "disagree": 0}, "mean_difference": 0.165, "mean_absolute_difference_as_percent_of_the_mean_size": 9.9, "mean_absolute_difference_in_changes_between_members_as_percent_of_their_mean_size": 10.0}, "LDA against r²SCAN+rVV10": {"on_each_member's_sign": {"agree": 4, "disagree": 0}, "on_each_pair's_order": {"agree": 6, "disagree": 0}, "mean_difference": -0.286, "mean_absolute_difference_as_percent_of_the_mean_size": 17.1, "mean_absolute_difference_in_changes_between_members_as_percent_of_their_mean_size": 4.0}, "one-shot HSE06 against r²SCAN+rVV10": {"on_each_member's_sign": {"agree": 4, "disagree": 0}, "on_each_pair's_order": {"agree": 6, "disagree": 0}, "mean_difference": 0.373, "mean_absolute_difference_as_percent_of_the_mean_size": 22.4, "mean_absolute_difference_in_changes_between_members_as_percent_of_their_mean_size": 9.5}, "HSE06 against r²SCAN+rVV10": {"on_each_member's_sign": {"agree": 4, "disagree": 0}, "on_each_pair's_order": {"agree": 6, "disagree": 0}, "mean_difference": 0.372, "mean_absolute_difference_as_percent_of_the_mean_size": 22.3, "mean_absolute_difference_in_changes_between_members_as_percent_of_their_mean_size": 9.8}}}, {"quantity": "the mean surface stress, in N/m", "methods_and_checks": ["Single points, in VASP unless another code is named, on r²SCAN+rVV10 structures that the learned potential PET-MAD searched, at 0 K with static nuclei. One-shot HSE06 is HSE06's energy and levels on r²SCAN+rVV10's orbitals, without self-consistency. It hasn't been checked against measurements. A search with twice the effort, from another seed, found a lower form, by over 0.02 J/m², in 3 of 34 films with an ending or moved ions that keep their phase. The largest gain was 0.09 J/m², or 8% of their mean surface energy. The records give the forms so found, but a film with no such start may have missed as much."], "members": [{"member": "n = 1", "r²SCAN+rVV10": 0.98}, {"member": "n = 2", "r²SCAN+rVV10": 0.73}, {"member": "n = 3", "note": "Some of its molecules are on no cation, and its levels depend on how those are turned, so they aren't compared.", "r²SCAN+rVV10": -0.09}, {"member": "n = 4", "note": "Some of its molecules are on no cation, and its levels depend on how those are turned, so they aren't compared.", "r²SCAN+rVV10": -0.1}]}]}